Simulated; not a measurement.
{"formula": "La2Pd3GaSn4", "space_group": "P-4m2", "property": "Bader charges", "method": {"name": "r²SCAN, with Bader's analysis of the density", "program": "our DFT code", "known_error": "In our tests on over 100 crystals, our DFT code's and VASP's mean charges of an element differed by 0.01 e in the median, and by about 0.3 e at most, in perchlorates, where our DFT code's match a calculation with all the electrons."}, "notes": ["Sites are numbered by element in the order of the structure's list, and are given only where an element's atoms differ by 0.05 e or more.", "A Bader charge is not an oxidation state: in a salt it's usually smaller, and in an alloy it also counts how the atoms share the space.", "Our own script averages the atoms' charges, and gives any maximum of the density on a bond between two like atoms of a non-metal or metalloid to those atoms.", "Electrons between the atoms, as in an electride, count as an atom's unless the density has a maximum there.", "The values leave out spin–orbit coupling."], "structure": {"cell": {"a": 4.542, "c": 11.123}, "sites": [["La", "2g", 0, 0.5, 0.2481], ["Pd", "1a", 0, 0, 0], ["Pd", "2g", 0, 0.5, 0.6299], ["Ga", "1b", 0.5, 0.5, 0], ["Sn", "1c", 0.5, 0.5, 0.5], ["Sn", "1d", 0, 0, 0.5], ["Sn", "2g", 0, 0.5, 0.8639]], "relaxed_in": "r²SCAN", "starting_structure": "a calculated one from the Alexandria database"}, "values": {"mean_charges_e": {"La": 1.56, "Pd": -0.98, "Ga": -0.15, "Sn": -0.01}, "charges_of_unlike_sites_e": {"Pd1": -0.84, "Pd2": -1.05, "Sn1": 0.15, "Sn2": 0.16, "Sn3": -0.17}, "mean_basin_volumes_Å3": {"La": 23.8, "Pd": 22.9, "Ga": 19.7, "Sn": 23.3}}, "ground_state": {"method": "r²SCAN", "program": "our DFT code", "energy_above_hull_meV_per_atom": 26, "magnetic_order": "none"}, "run_times": {"this_property": ["Our DFT code, r²SCAN single point with Bader charges (10 atoms, 384 k-points): 49 s on 4 vCPUs (AMD EPYC)."]}}